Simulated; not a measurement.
{"property": "binding energies and charge levels of a defect pair", "host": "4H-SiC", "formula": "SiC", "space_group": "P6_3mc", "defect": "N on a site of C next to O on a site of C", "symbol": "N_C–O_C", "method": "The defects' values and the gaps are calculated by DFT, and not measured. The main ones are the hybrid HSE06's, with r²SCAN's beside them where those were obtained. The program is the DFT code, a plane-wave PAW code, at 420 eV, with one mean-value k-point in each supercell. In every functional the cell is held at r²SCAN's lattice, and the host's sites and the distances between them are r²SCAN's. At each charge r²SCAN relaxed many starts in the small cell (sites, bonds made or broken, spins and random moves), and the best of those in the main cell. HSE06 then relaxed the best few at the charges that might be stable, with further starts where a carrier might settle on one atom. In the main cell the lowest states' energies add r²SCAN's change from that k-point to a 2×2×2 mesh. Charged cells have Kumagai and Oba's correction (Phys. Rev. B 89, 195205), by our own code, with the static permittivity. Band edges are the perfect crystal's in the same functional, a hybrid's from a coarse mesh plus r²SCAN's change to a fine one, and they aren't shifted to the measured gap. As a check of the size, r²SCAN's lowest structures were relaxed again in the large cell. There is no spin–orbit coupling, dispersion term or vibrational energy. Each run's spin is collinear and fixed. Open shells with no net spin were tried only on dangling bonds in a covalent crystal, or where some moments had turned over by themselves. Holes on separate anions were mostly tried only with parallel spins, so their net spin is undecided.", "known_error": "Against 60 measured levels of pairs, most of them in Si and none a deep one in an oxide, this method's HSE06 missed by 0.09 eV on average and by at most 0.42, so close levels or spins may be in the wrong order, and 14 of the 60 came out metastable or at or beyond a band's edge. Against 18 measured binding energies HSE06 missed by 0.21 eV on average and by at most 0.74, nearly always binding too strongly. Other functionals' values weren't checked against measurements. Levels in wide-gap oxides and nitrides are probably less sure, since they move with the share of exact exchange. The large cell moved about 95% of r²SCAN's levels and bindings by 0.09 eV or less, though it tends to move a layered host's further. Searching 61 defects again, with three times the random moves, found a lower state in HSE06 for 5 of them, by 0.2 to 0.5 eV, and at 7 of 183 stable charges.", "definitions": "The two parts are nearest neighbours of their kinds of site, and an interstitial lies beside its partner or on an atom beside it. A binding energy is the separate parts' energy less the pair's, so it's positive where they attract. At a fixed charge the parts share it in the cheapest way that their counted states allow, which may leave a hole (h⁺) or an electron (e⁻) to the crystal. At a given Fermi level each has its own stable charge, and electrons come and go at that level. A neutral defect is the lowest of its neutral state and its charged ones with their carriers given to the crystal, at the band's edge or self-trapped. Each charge has the lowest sites, shape and spin that were found for it, so a level may join states on unlike sites. Levels are thermodynamic. Stable charges, structures and unlabelled values are HSE06's. A level at or just beyond an edge is of a localised state, and may lie inside the real gap, above all where HSE06's is too narrow. Another functional's values are for the same charges, from its own valence band, and may lie outside its own gap. They're left out where no such state was obtained in it, or its lowest isn't counted. A state isn't counted if a carrier has over 30% of its weight spread on the far half of the atoms, so shallow, hydrogen-like levels are missing, and such a donor or acceptor shows as charged across the gap. Nor is one in which the host breaks down at an extreme charge, by joining its anions with more holes than the parts bring or by further atoms leaving their sites, though most that have a milder charge's shape do count, as do most pairs with v_O at +2. Such states weren't searched in full. A state's energy is its cell's less the perfect cell's, with its electrons exchanged at the valence band's top and no reservoir for its atoms. Its nearest atoms are in Å from its middle. An atom's moment is the spin in its share of the cell, which can be a neighbour's dangling bond's. A small v is a vacancy.", "notes_with_values_in_HSE06_unless_they_name_another_method": [], "band_gap_eV": {"HSE06": 3.14, "r2SCAN": 2.6}, "binding_energies": {"at_fixed_charge": [{"reaction": "N_C(+1) + O_C(+2) → N_C–O_C(+3)", "binding_eV": {"HSE06": -0.87, "r2SCAN": -0.87, "r2SCAN_in_the_large_cell": -0.86}}, {"reaction": "N_C(+1) + O_C(+1) → N_C–O_C(+2)", "binding_eV": {"HSE06": -0.4, "r2SCAN": -0.4, "r2SCAN_in_the_large_cell": -0.4}}, {"reaction": "N_C(+1) + O_C(0) → N_C–O_C(+1)", "binding_eV": {"HSE06": 0.21, "r2SCAN": 0.2, "r2SCAN_in_the_large_cell": 0.18}}, {"reaction": "N_C(+1) + O_C(0) + 2 e⁻ → N_C–O_C(-1)", "binding_eV": {"HSE06": 0.74}}], "by_fermi_level_in_HSE06": [{"fermi_level": "the valence band's top", "reaction": "N_C(+1) + O_C(+2) → N_C–O_C(+3)", "binding_eV": {"HSE06": -0.87}}, {"fermi_level": "mid-gap", "reaction": "N_C(+1) + O_C(+2) → N_C–O_C(+3)", "binding_eV": {"HSE06": -0.87}}, {"fermi_level": "the conduction band's bottom", "reaction": "N_C(+1) + O_C(0) + 2 e⁻ → N_C–O_C(-1)", "binding_eV": {"HSE06": 0.74}}], "between_neutral_defects_in_HSE06": {"binding_eV": {"HSE06": 0.41}, "with_their_carriers_in_the_crystal": ["N_C(+1)"]}}, "stable_charges_in_HSE06": [3, 2, 1, -1], "charge_transition_levels": [{"transition": "(+3/+2)", "above_valence_band_eV": {"HSE06": 1.64, "r2SCAN": 1.22, "r2SCAN_in_the_large_cell": 1.22}, "below_conduction_band_in_HSE06_eV": 1.5}, {"transition": "(+2/+1)", "above_valence_band_eV": {"HSE06": 1.72, "r2SCAN": 1.37, "r2SCAN_in_the_large_cell": 1.38}, "below_conduction_band_in_HSE06_eV": 1.42}, {"transition": "(+1/-1)", "above_valence_band_eV": {"HSE06": 2.88, "r2SCAN": 2.45, "r2SCAN_in_the_large_cell": 2.41}, "below_conduction_band_in_HSE06_eV": 0.26}], "levels_of_metastable_charges_between": [{"transition": "(+1/0)", "above_valence_band_eV": {"HSE06": 2.95, "r2SCAN": 2.48}, "below_conduction_band_in_HSE06_eV": 0.19}, {"transition": "(0/-1)", "above_valence_band_eV": {"HSE06": 2.8, "r2SCAN": 2.42}, "below_conduction_band_in_HSE06_eV": 0.34}], "parts_alone": {"N_C": {"stable_charges_in_HSE06": [1], "charge_transition_levels": []}, "O_C": {"stable_charges_in_HSE06": [2, 1, 0], "charge_transition_levels": [{"transition": "(+2/+1)", "above_valence_band_eV": {"HSE06": 2.12, "r2SCAN": 1.69, "r2SCAN_in_the_large_cell": 1.68}, "below_conduction_band_in_HSE06_eV": 1.02}, {"transition": "(+1/0)", "above_valence_band_eV": {"HSE06": 2.33, "r2SCAN": 1.97, "r2SCAN_in_the_large_cell": 1.96}, "below_conduction_band_in_HSE06_eV": 0.81}]}}, "states": [{"method": "HSE06, with r²SCAN's change to the finer mesh in its energy", "charge": 3, "stable_for_fermi_levels_eV": [0.0, 1.64], "net_spin_μB": 0, "structure": "One O lies on a 4-fold site of C, with 4 Si at 1.85 to 2.31 Å. One N lies on a 4-fold site of C, with 4 Si at 1.84 to 1.95 Å. Those two atoms are 2.90 Å apart.", "energy_eV": {"HSE06": -452.563}, "of_which_Kumagai_Oba_correction_eV": 1.448, "nearest_atoms": ["O 1.45 0.02 -0.02", "N -1.45 -0.02 0.02", "Si 0.01 -0.94 0.65", "Si -1.49 1.78 0.66", "Si -1.48 -0.02 -1.91", "Si -3.05 -0.93 0.66", "Si 1.60 1.85 0.67", "Si 1.60 -0.02 -1.98", "Si 3.36 -1.04 0.73"], "next_state_found": {"method": "HSE06, with r²SCAN's change to the finer mesh in its energy", "higher_by_eV": {"HSE06": 0.03}, "net_spin_μB": 0, "structure": "One N lies on a 4-fold site of C, with 4 Si at 1.85 to 1.93 Å. One O lies on a 4-fold site of C, with 3 Si at 1.83 to 1.93 Å. Those two atoms are 2.87 Å apart."}}, {"method": "HSE06, with r²SCAN's change to the finer mesh in its energy", "charge": 2, "stable_for_fermi_levels_eV": [1.64, 1.72], "net_spin_μB": 1, "structure": "One O lies 0.48 Å from a 4-fold site of C, with 3 Si at 1.82 to 1.85 Å. One N lies on a 4-fold site of C, with 4 Si at 1.86 to 1.91 Å. Those two atoms are 3.59 Å apart. Its largest moments, in μB, are 0.49 on Si and 0.13 on O.", "energy_eV": {"HSE06": -450.92}, "of_which_Kumagai_Oba_correction_eV": 0.66, "nearest_atoms": ["O 1.79 0.10 -0.09", "N -1.79 -0.10 0.09", "Si 1.46 -0.06 -1.88", "Si 3.04 -0.98 0.69", "Si 1.44 1.74 0.70", "Si -0.35 -1.06 0.79", "Si -3.30 -1.01 0.72", "Si -1.71 1.69 0.72", "Si -1.70 -0.09 -1.82"], "next_state_found": {"method": "HSE06, with r²SCAN's change to the finer mesh in its energy", "higher_by_eV": {"HSE06": 0.02}, "net_spin_μB": 1, "structure": "One N lies on a 4-fold site of C, with 4 Si at 1.86 to 1.90 Å. One O lies 0.47 Å from a 4-fold site of C, with 3 Si at 1.82 to 1.85 Å. Those two atoms are 3.61 Å apart. Its largest moments, in μB, are 0.48 on Si and 0.13 on O."}}, {"method": "HSE06, with r²SCAN's change to the finer mesh in its energy", "charge": 1, "stable_for_fermi_levels_eV": [1.72, 2.88], "net_spin_μB": 0, "structure": "One O lies 0.61 Å from a 4-fold site of C, with 3 Si at 1.79 to 1.83 Å. One N lies on a 4-fold site of C, with 3 Si at 1.80 to 1.81 Å. Those two atoms are 2.84 Å apart. Of the host's other atoms, these have drawn together: Si–Si from 3.08 to 2.41 Å.", "energy_eV": {"HSE06": -449.198}, "of_which_Kumagai_Oba_correction_eV": 0.164, "nearest_atoms": ["O -0.58 -1.29 -0.10", "N 0.58 1.29 0.10", "Si 0.58 -2.33 0.77", "Si -1.00 -1.42 -1.84", "Si 1.99 0.38 0.77", "Si 0.48 1.25 -1.70", "Si 0.45 2.97 0.77", "Si -1.58 -0.14 0.92", "C 0.50 -0.51 -2.38"], "next_state_found": {"method": "HSE06, with r²SCAN's change to the finer mesh in its energy", "higher_by_eV": {"HSE06": 0.03}, "net_spin_μB": 0, "structure": "One N lies on a 4-fold site of C, with 4 Si at 1.87 to 1.90 Å. One O lies 0.68 Å from a 4-fold site of C, with 2 Si at 1.69 Å. Those two atoms are 3.76 Å apart."}}, {"method": "HSE06, with r²SCAN's change to the finer mesh in its energy", "charge": 0, "stable_for_fermi_levels_eV": null, "net_spin_μB": 1, "structure": "One O lies 0.75 Å from a 4-fold site of C, with 2 Si at 1.66 Å. One N lies on a 4-fold site of C, with 3 Si at 1.78 Å. Those two atoms are 3.49 Å apart. Of the host's other atoms, these have drawn together: Si–Si from 3.08 to 2.47 Å. Its largest moments, in μB, are 0.46 on Si.", "energy_eV": {"HSE06": -446.251}, "of_which_Kumagai_Oba_correction_eV": 0}, {"method": "HSE06, with r²SCAN's change to the finer mesh in its energy", "charge": -1, "stable_for_fermi_levels_eV": [2.88, 3.14], "net_spin_μB": 0, "structure": "One O lies between the sites, with 2 Si at 1.64 to 1.66 Å. One N lies 0.38 Å from a 4-fold site of C, with 3 Si at 1.74 to 1.79 Å. A 4-fold site of C is empty, 1.24 Å from the O and 3.41 Å from the N. Those two atoms are 2.45 Å apart. Of the host's other atoms, these have drawn together: Si–Si from 3.08 to 2.34 Å.", "energy_eV": {"HSE06": -443.446}, "of_which_Kumagai_Oba_correction_eV": 0.162, "nearest_atoms": ["O 0.43 0.20 0.40", "N -0.22 -1.16 -1.54", "Si -0.12 1.53 -0.39", "Si 1.45 -0.07 1.68", "Si -0.21 -0.88 -3.26", "Si -1.71 -1.73 -0.78", "Si 1.28 -1.72 -0.75", "Si -0.28 2.73 1.61", "Si -1.76 0.17 1.83", "C 1.39 -1.85 1.15"], "next_state_found": {"method": "HSE06", "higher_by_eV": {"HSE06": 0.31}, "net_spin_μB": 0, "structure": "One O lies 0.95 Å from a 4-fold site of C, with 2 Si at 1.63 to 1.68 Å. One N lies 0.38 Å from a 4-fold site of C, with 3 Si at 1.75 to 1.77 Å. Those two atoms are 3.85 Å apart. Of the host's other atoms, these have drawn together: Si–Si from 3.08 to 2.49 Å."}}, {"method": "HSE06, with r²SCAN's change to the finer mesh in its energy", "charge": -2, "stable_for_fermi_levels_eV": null, "net_spin_μB": 1, "structure": "One O lies between the sites, with 3 Si at 1.64 to 2.01 Å. One N lies 0.49 Å from a 4-fold site of C, with 3 Si at 1.72 to 1.80 Å. A 4-fold site of C is empty, 1.52 Å from the O and 3.52 Å from the N. Those two atoms are 2.33 Å apart. Of the host's other atoms, these have drawn together: Si–Si from 3.08 to 2.36 Å. Its largest moments, in μB, are 0.20 on Si, 0.15 on Si and 0.13 on Si.", "energy_eV": {"HSE06": -439.808}, "of_which_Kumagai_Oba_correction_eV": 0.631}], "search": {"charges_tried": [-3, -2, -1, 0, 1, 2, 3, 4, 5], "r2SCAN_relaxations_in_the_small_cell": 549, "r2SCAN_relaxations_in_the_main_cell": 57, "HSE06_relaxations": 27}, "host_crystal": {"lattice": "relaxed in r²SCAN", "primitive_cell_Å": ["3.0775 0.0000 0.0000", "-1.5388 2.6652 0.0000", "0.0000 0.0000 10.0765"], "atoms_Å": ["Si 0.0000 0.0000 10.0762", "Si 0.0000 0.0000 5.0380", "Si 0.0000 1.7768 2.5194", "Si 1.5388 0.8884 7.5577", "C 0.0000 0.0000 1.8885", "C 0.0000 0.0000 6.9268", "C 0.0000 1.7768 4.4143", "C 1.5388 0.8884 9.4526"], "static_permittivity_in_r2SCAN_xx_yy_zz": [9.7, 9.7, 10.4], "supercells": {"small": {"atoms": 96, "nearest_image_Å": 10.7}, "main": {"atoms": 160, "nearest_image_Å": 12.3, "matrix": [[0, 4, 0], [2, -1, -1], [-5, -2, 0]], "k_point": [0.188, 0.145, 0.25]}, "large": {"atoms": 320, "nearest_image_Å": 15.9}}}, "run_times": ["search of many r²SCAN relaxations, four at a time, in the small cell, 13 runs (96 atoms): 443 to 1,224 s each on 16 vCPUs (AMD EPYC).", "r²SCAN relaxation, in the main cell, 58 runs: 28 to 128 s each on 8 vCPUs (AMD EPYC, Intel Xeon).", "HSE06 band edges, in the primitive cell (8 atoms): 8 s on 32 vCPUs (AMD EPYC).", "r²SCAN band edges, in the primitive cell, 2 runs (8 atoms): 6 to 10 s each on 32 vCPUs (AMD EPYC).", "HSE06 relaxation, in the main cell, 28 runs: 5 to 14 s each on one H100.", "r²SCAN single point, in the main cell on 2×2×2 k-points, 38 runs: 30 to 101 s each on 16 vCPUs (AMD EPYC, Intel Xeon).", "r²SCAN single point, in the main cell, 16 runs: 21 to 60 s each on 8 vCPUs (AMD EPYC, Intel Xeon).", "r²SCAN relaxation, in the large cell: 31 s on 32 vCPUs (AMD EPYC).", "r²SCAN relaxation, in the large cell, 4 runs: 4 to 7 s each on one H100."]}